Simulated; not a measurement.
{"film": "amorphous Ga–Zn oxide (Ga:Zn = 5:1)", "defect": "an oxygen vacancy", "method": "Plane-wave PAW DFT in VASP 6.6.1, with the potentials In_d, Ga_d_GW, Zn, O and H, at 450 eV, in a periodic amorphous cell of about 72 metal atoms, made self-consistent at the one k-point (¼, ¼, ¼). Each run begins with a rough one in PBEsol, which in a charged cell gives a BRMIX warning, as it starts from neutral atoms. Every run is a single point at a structure that r²SCAN relaxed in our DFT code, in a cell that a learned potential had quenched. A defect's structure is a minimum from a search about one site. It needn't be the lowest there, nor its charge the stable one. The cell has one defect for about 100 O, and a uniform background cancels any charge. Its O are matched to the perfect film's by the least movement, which also names any vacant site, and a distance from the defect is from the nearest of that site and its H. r²SCAN and LAK are meta-GGAs, and HSE06 is a screened hybrid. A quadrupole coupling, as NMR sees it, is C_Q = eQV_zz/h, where V_zz is the largest principal value in size of the electric field gradient at the nucleus, with the atoms at rest and no spin. η is that tensor's asymmetry, from 0 to 1, and near 1 the sign of C_Q means little. Q is 2.85783 for ²H, −25.58 for ¹⁷O, 772 for ¹¹⁵In, 107 for ⁷¹Ga and 122 for ⁶⁷Zn, in mb (Pyykkö, Mol. Phys. 116, 1328, 2018), the last good to 8%. The cores are frozen, so their polarisation is left out. The atoms described are any H, any hydroxyl's O, the nearest metal to any H on metal and, where electrons are trapped, the nearby metal or pair of metals whose spheres gain most s electrons in r²SCAN. Beside an H, those must also match the metals that hold the electrons in our DFT code. If that leaves no O or no metal, the most changed one is added, which is that within 4 Å whose 1s level the defect moves most, up or down. In, Ga and Zn count as bonded to O within 2.65, 2.35 and 2.5 Å, and to H within 2.45, 2.2 and 2.25, and H to O within 1.3.", "film's_making": "The film is modelled by 8 cubic, periodic and stoichiometric cells of 174 atoms, with no surface and no hydrogen of their own. A learned potential cooled each from a melt, at 10 K/ps from 1,900 to 700 K, at no pressure. r²SCAN relaxed the cells to zero pressure, though a cube keeps a shear stress of about 1 GPa, and aged them: it put a vacancy (neutral, and +2) or a proton at each O, or a hydride beside each metal atom, relaxed, undid that and relaxed again, and kept any form that was over 0.04 eV lower with no O–O or metal–metal bond. A wider search can still find lower ones. A sputtered or ALD film isn't made so, and its structure may differ.", "known_errors": "Against PySCF's r²SCAN with all electrons in 11 small molecules, the gradients at In, Ga and Zn were on average 10 to 12% too small with the usual potentials, and 2 to 4% with semicore ones, which free the next s and p shells. With either they were about 4% too small at O, and 3% too large at H. In four cells of amorphous InGaZnO₄, semicore potentials raised In's by 10%, Ga's by 9% and Zn's by 4%. No value here is corrected for that. In five defects' cells with the usual potentials, a cutoff of 600 eV or four k-points moved an element's in r²SCAN by under 1% on average. No larger cell was tried, and no second code has repeated a film.", "lab_check": "Against seven measured couplings of Zn, Ga and O in crystalline oxides and hydroxides, r²SCAN's median miss was 20%, which misses our bar of 15%, LAK's 20% and HSE06's 18%. r²SCAN's were 20 to 26% too small at three Ga, 43% at the one Zn, and up to 17% too large at three O. With semicore potentials, which we tried afterwards, its median miss was 18%. We found none at In or H, or in a film.", "series": "Quadrupole couplings: oxygen vacancies in amorphous Ga–Zn oxide (Ga:Zn = 5:1)", "cell": {"name": "cell 6, site 129", "atoms_with_no_defect": "Ga60 Zn12 O102", "side_Å": 12.78, "film's_density_g/cm³": 5.2}, "charge": "0", "metals_about_the_vacant_site_in_the_perfect_film": "GaZn2", "atoms_within_4_Å_of_the_defect_or_described_below,_by_their_numbers_in_this_cell,_xyz_in_Å": "the vacant site: 0.00 0.00 0.00; Ga 37: -1.52 0.05 0.24; Zn 70: 0.35 -0.70 -1.40; O 120: -1.25 1.88 1.00; Zn 71: 2.28 0.74 0.61; O 146: 2.27 0.01 -1.36; O 99: 2.28 -0.66 2.02; O 95: -2.61 -0.77 1.57; O 172: -0.17 -0.01 -3.20; O 80: -3.04 0.27 -0.99; Ga 47: -0.21 1.98 2.56; O 168: 1.58 1.97 2.26; O 78: 0.58 -2.73 -1.98; O 123: 0.61 2.51 -2.30; Ga 7: -0.98 1.66 -2.98; O 156: -0.47 0.37 3.52; Ga 12: 1.06 -0.64 3.39; O 166: -1.66 -3.22 -0.02; Zn 68: 2.40 1.94 -2.07; O 81: 2.87 2.51 -0.24; O 164: -2.02 2.75 -1.75; Ga 11: -2.03 3.37 0.03; Ga 32: -1.12 -3.36 -1.73", "nuclei": [{"nucleus": "¹⁷O of atom 146", "is": "the most changed O within 4 Å", "neighbours_(and_how_many_O_each_metal_has)": "Ga at 1.84 Å (4 O), Zn at 2.04 Å (3 O), Zn at 2.06 Å (4 O), Zn at 2.10 Å (5 O)", "from_the_defect_Å": 2.65, "in_the_perfect_film": "Ga at 1.79 Å (4 O), Zn at 1.96 Å (4 O), Zn at 1.99 Å (4 O), Zn at 2.38 Å (5 O)", "moved_from_there_Å": 0.27, "in_the_perfect_film_in_r²SCAN": {"C_Q_MHz": -3.73, "η": 0.6}, "C_Q_MHz": {"r²SCAN": -4.4, "LAK": -4.22, "HSE06": -4.51}, "η": {"r²SCAN": 0.11, "LAK": 0.09, "HSE06": 0.12}}, {"nucleus": "⁷¹Ga of atom 37", "is": "a metal with a share of the trapped electrons", "neighbours": "O at 1.90, 1.96 and 1.99 Å; nearest metal Zn at 2.60 Å", "from_the_defect_Å": 1.54, "in_the_perfect_film": "O at 1.82, 1.85, 1.90 and 1.92 Å; nearest metal Ga at 3.16 Å", "moved_from_there_Å": 0.46, "s_electrons_gained_in_r²SCAN": 0.12, "in_the_perfect_film_in_r²SCAN": {"C_Q_MHz": -21.8, "η": 0.08}, "C_Q_MHz": {"r²SCAN": -26.5, "LAK": -27.8, "HSE06": -27.7}, "η": {"r²SCAN": 0.06, "LAK": 0.05, "HSE06": 0.05}}, {"nucleus": "⁶⁷Zn of atom 70", "is": "a metal with a share of the trapped electrons", "neighbours": "O at 2.00, 2.04 and 2.13 Å; nearest metal Ga at 2.60 Å", "from_the_defect_Å": 1.6, "in_the_perfect_film": "O at 1.95, 1.95, 1.96 and 2.02 Å; nearest metal Zn at 2.98 Å", "moved_from_there_Å": 0.38, "s_electrons_gained_in_r²SCAN": 0.06, "in_the_perfect_film_in_r²SCAN": {"C_Q_MHz": -9.8, "η": 0.24}, "C_Q_MHz": {"r²SCAN": -12.8, "LAK": -13.8, "HSE06": -13.7}, "η": {"r²SCAN": 0.82, "LAK": 0.77, "HSE06": 0.78}}], "other_atoms_within_4_Å": {"columns": "the atom (and its neighbours), its distance from the defect in Å, C_Q in MHz in the perfect film in r²SCAN, the same here in r²SCAN, LAK and HSE06, and η here in r²SCAN", "rows": ["O 120 (Ga3) 2.46 4.70 5.77 5.44 5.98 0.34", "Zn 71 (5 O) 2.47 18.5 28.3 29.0 28.4 0.79", "O 99 (Ga2Zn) 3.12 3.99 4.36 4.13 4.42 0.32", "O 95 (Ga3) 3.14 5.94 5.91 5.57 6.06 0.47", "O 172 (Ga2Zn) 3.20 5.66 5.75 5.41 5.94 0.74", "O 80 (Ga3) 3.20 6.69 6.45 6.11 6.61 0.03", "Ga 47 (4 O) 3.24 -28.4 -20.0 -20.1 -20.8 0.91", "O 168 (Ga2Zn) 3.39 5.72 5.78 5.48 5.91 0.59", "O 78 (Ga2Zn) 3.42 5.45 5.52 5.18 5.70 0.83", "O 123 (Ga2Zn) 3.46 4.91 4.91 4.54 5.10 0.23", "Ga 7 (5 O) 3.55 7.6 -8.3 -8.4 -8.8 0.41", "O 156 (Ga3) 3.57 5.43 5.56 5.24 5.72 0.50", "Ga 12 (4 O) 3.61 14.8 14.5 14.4 14.9 0.93", "O 166 (Ga3) 3.62 4.95 5.01 4.68 5.21 0.46", "Zn 68 (4 O) 3.72 -15.0 -20.2 -20.4 -21.1 0.83", "O 81 (GaZn3) 3.82 -2.67 2.58 2.46 2.67 0.74", "O 164 (Ga3) 3.84 4.38 4.06 3.74 4.25 0.84", "Ga 11 (5 O, was 6 O) 3.93 -19.4 -21.0 -21.2 -21.7 0.35", "Ga 32 (4 O) 3.95 -11.6 12.8 12.8 13.3 0.98"]}, "run_times": ["r²SCAN ground state, with core levels and field gradients, in VASP, 2 runs (173 to 174 atoms): 408 to 424 s each on 16 vCPUs (AMD EPYC, Intel Xeon).", "LAK ground state, with core levels and field gradients, in VASP (173 atoms): 576 s on 16 vCPUs (Intel Xeon).", "HSE06 ground state, with core levels and field gradients, in VASP (173 atoms): 4,654 s on 16 vCPUs (AMD EPYC)."]}